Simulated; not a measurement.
{"material": "amorphous SiO₂/largely crystalline HfO₂ with an oxide layer of 75% Sn and 25% Nb", "family": "dipole layers between amorphous silica and largely crystalline hafnia", "design": {"dopant": "Sn", "codopant": "Nb", "share": 25}, "added_cations_1e14_per_cm2": {"Nb": 1.81, "Sn": 5.44}, "method": "Learned potentials made this structure. NEP89 quenched the two films, and PET-MAD relaxed them, and then, with every mass set to 25 u, melted the middle of the stack at 5000 K, held it at 3200 K for 4.5 ps, cooled it to 1400 K in 9 ps and then to 100 K, and relaxed it. r²SCAN at 500 eV (PAW, Γ point, dipole correction) then relaxed it for up to 12 steps, towards 0.12 eV/Å. Atoms tagged 0 stayed where the potentials put them, and those tagged 2 moved as one body. The undoped stacks' and crystalline oxides' values were calculated beforehand in the DFT code, with the same PAW files. A threshold shift is the vacuum step of a blank, which is the same stack with a layer of HfO₂, less this stack's.", "check_against_measurements": "This method missed its check: for six elements, differences between mean shifts were 0.32 V off, where 0.25 was allowed and predicting no change gives 0.44. That supports a large change's direction, and not its size. The other quantities are unchecked. No measured shift was compared for Nb. No measured shift was compared for Sn.", "limits": "There is no silicon channel, gate metal or fixed charge, and the layer was put at the interface by hand. The potentials have no explicit long-range electrostatics. PET-MAD's energies favour large dipoles more than r²SCAN's do, so it probably exaggerates differences between layers. The slab's free faces can set its gap. The melt's height is fixed by an assumed volume for each oxide, which the added thickness mostly repeats.", "note": "This is one small glass. Its step scatters from glass to glass by 0.6 to 1.2 V, depending on the layer, so only the mean of many is a prediction. A state's shares are as the DFT code divides it among the atoms, and another division would give other shares.", "zero_of_the_shifts": "The blank only adds HfO₂ to HfO₂, which should shift nothing, yet its vacuum step lies 0.26 ± 0.05 V from that of the stack with no layer, for an unknown cause. So the zero of these shifts is unsure by about that much, and those from the blank were mostly more negative than the measured ones. This layer's mean shift is negative from the blank and positive from the stack with no layer, so the calculation doesn't show which way it moves a threshold.", "threshold_shift_of_all_cells_V": {"mean": -0.129, "standard_error": 0.076, "cells": 112, "mean_from_the_stack_with_no_layer": 0.129}, "r2SCAN": {"vacuum_step_hafnia_less_silica_eV": -1.365, "slab_gap_eV": 2.916, "highest_filled_state_shares": {"Si": 0.0, "O": 0.96, "Hf": 0.04, "Sn": 0.0, "Nb": 0.0}, "lowest_empty_state_shares": {"Si": 0.03, "O": 0.54, "Hf": 0.02, "Sn": 0.29, "Nb": 0.12}, "threshold_shift_V": -0.777, "largest_force_left_eV_per_angstrom": 0.087, "dopants": {"Nb": {"effective_coordination_number": 4.17, "oxygen_bond_angstrom": 1.909, "share_of_its_oxygens_on_Si": 0.1, "share_of_its_oxygens_on_Hf": 0.5}, "Sn": {"effective_coordination_number": 5.09, "oxygen_bond_angstrom": 2.032, "share_of_its_oxygens_on_Si": 0.46, "share_of_its_oxygens_on_Hf": 0.29}}, "Si_O_Si_bridges": 41, "oxygens_on_one_Si": 14, "O_O_bonds": 0}, "structure_from_the_learned_potentials": {"cell_angstrom": [10.5, 10.5, 30.0], "elements": "Si Si O O O Si O Si Si O O Si O O Si O O O O O O Si O O Si Si Si Si O O O Si O O O O Si O Si O O O O O Si O O O Si O O Si O Si O O Si O O O Si O Si O O O O O Si O Si O Hf O Hf O O O O O O O O O Hf Hf Hf Hf O O O O O O O Hf Hf Hf O O O O O Hf Hf O O O O Hf O Hf O O O Hf O Hf Hf O Hf O O Hf O O O O Hf Hf Hf O Hf O O O O O Hf O Hf O O O Sn O Sn Sn O O O O Sn O O O Nb Sn O O Nb O O O O Sn O O O", "tags": "1101001110111000010010110100001001100010000000110111110001011111001110111111111111212121212221121122212222212222121221221212122121211121211112221111111111111111111111111", "positions_angstrom": [[8.429, 7.744, 14.534], [6.077, 7.754, 9.924], [6.332, 1.3, 5.483], [3.316, 5.832, 10.773], [5.314, 8.679, 8.691], [4.929, 1.329, 6.337], [5.094, 2.081, 11.572], [8.593, 3.897, 10.786], [0.076, 10.448, 12.257], [9.841, 3.925, 7.211], [3.97, 5.948, 13.307], [5.144, 3.329, 15.383], [9.535, 5.207, 10.943], [1.359, 10.039, 5.73], [8.41, 9.022, 7.678], [3.289, 8.158, 5.91], [5.456, 6.79, 6.707], [1.008, 6.486, 12.017], [3.045, 9.826, 7.923], [9.927, 9.384, 7.249], [5.45, 6.885, 11.127], [8.284, 3.799, 7.672], [2.772, 2.195, 10.398], [10.401, 0.84, 13.685], [10.483, 0.13, 6.375], [0.558, 7.564, 13.133], [7.74, 1.018, 6.258], [6.879, 6.454, 7.401], [4.402, 2.863, 6.417], [0.426, 1.409, 7.245], [0.778, 0.946, 11.211], [3.821, 6.833, 6.69], [3.861, 0.31, 5.647], [7.31, 1.527, 13.035], [1.849, 0.495, 16.605], [8.003, 7.577, 7.073], [0.567, 2.962, 7.637], [3.082, 6.84, 8.168], [1.181, 2.454, 10.673], [7.867, 2.301, 7.244], [8.279, 9.181, 9.27], [9.19, 0.723, 5.504], [6.716, 6.516, 9.02], [3.444, 5.372, 6.063], [4.472, 10.071, 8.696], [1.948, 3.514, 7.062], [6.243, 3.936, 14.36], [4.224, 10.492, 10.227], [2.856, 9.693, 6.293], [9.45, 7.554, 13.283], [7.147, 3.601, 11.5], [2.937, 5.625, 9.237], [6.723, 8.857, 10.974], [6.68, 2.038, 11.597], [8.104, 3.951, 9.264], [0.556, 2.949, 9.255], [3.469, 4.04, 7.013], [0.901, 9.124, 12.704], [7.447, 10.14, 7.04], [4.003, 6.426, 16.25], [4.064, 6.705, 11.908], [3.182, 0.642, 12.563], [0.668, 5.253, 11.008], [9.18, 4.314, 13.934], [3.98, 4.497, 8.518], [5.157, 0.792, 7.871], [1.314, 5.447, 9.499], [7.24, 0.941, 10.504], [3.784, 1.228, 11.179], [7.414, 4.981, 6.976], [7.868, 9.937, 10.639], [9.123, 10.01, 11.672], [7.368, 6.959, 20.191], [2.432, 2.781, 20.824], [7.318, 1.293, 20.394], [3.585, 4.228, 18.648], [8.688, 10.361, 20.143], [5.703, 2.723, 20.721], [1.032, 1.487, 19.04], [7.391, 8.246, 18.71], [5.889, 8.01, 20.971], [9.234, 0.651, 17.637], [2.295, 9.502, 24.508], [9.228, 2.252, 20.866], [2.293, 2.818, 22.982], [1.69, 3.582, 19.172], [5.792, 8.067, 22.988], [9.051, 9.195, 18.448], [4.043, 6.664, 22.502], [0.001, 9.148, 16.747], [9.295, 9.498, 24.513], [7.543, 9.186, 22.695], [2.292, 1.442, 24.455], [9.25, 7.595, 20.849], [3.796, 9.78, 15.341], [4.045, 0.153, 24.08], [2.916, 5.588, 14.937], [3.181, 6.183, 18.039], [2.294, 6.692, 24.458], [0.544, 9.186, 22.692], [0.546, 6.665, 22.501], [8.264, 4.254, 16.737], [0.543, 3.936, 22.69], [5.793, 2.819, 22.983], [7.544, 0.152, 24.081], [2.291, 4.251, 24.509], [7.542, 6.666, 22.502], [2.389, 8.001, 20.868], [4.042, 1.415, 22.498], [7.544, 5.402, 24.081], [0.546, 1.414, 22.497], [9.294, 2.818, 22.982], [1.874, 7.826, 18.09], [5.795, 4.247, 24.512], [5.576, 0.09, 20.352], [4.043, 5.402, 24.083], [7.545, 1.414, 22.498], [1.839, 9.96, 18.265], [0.544, 5.402, 24.08], [9.294, 6.689, 24.455], [0.039, 0.771, 20.569], [4.044, 3.936, 22.694], [10.183, 3.764, 18.702], [9.294, 8.068, 22.986], [2.781, 10.419, 20.158], [4.047, 9.188, 22.691], [9.294, 1.438, 24.451], [6.734, 5.244, 19.461], [2.295, 8.068, 22.985], [4.043, 1.444, 20.32], [0.544, 0.153, 24.078], [5.623, 3.906, 16.821], [4.21, 8.751, 20.15], [0.348, 9.399, 19.581], [5.793, 9.496, 24.517], [4.46, 7.145, 19.082], [9.294, 4.249, 24.51], [7.384, 2.398, 18.676], [5.736, 3.73, 18.742], [8.45, 1.518, 15.295], [0.649, 7.251, 20.117], [5.795, 1.436, 24.45], [7.544, 3.936, 22.692], [5.791, 6.687, 24.457], [4.015, 9.591, 13.399], [9.102, 6.783, 15.724], [0.375, 7.099, 16.635], [7.714, 5.083, 15.017], [7.088, 6.841, 14.332], [4.406, 1.705, 18.303], [9.423, 2.648, 11.484], [3.892, 9.571, 18.124], [6.931, 0.292, 14.782], [1.307, 7.154, 14.549], [3.607, 3.744, 15.116], [8.334, 9.301, 14.94], [9.141, 2.846, 17.529], [10.396, 0.555, 15.901], [1.535, 5.535, 19.587], [5.267, 1.679, 15.361], [4.515, 0.277, 16.782], [9.892, 7.205, 18.414], [1.203, 3.819, 11.609], [10.5, 2.556, 16.249], [5.936, 9.739, 13.479], [9.069, 2.44, 13.508], [6.241, 10.24, 16.68], [1.557, 5.497, 16.64], [3.434, 8.188, 12.197]]}, "structure_after_r2SCAN": {"cell_angstrom": [10.5, 10.5, 30.0], "elements": "Si Si O O O Si O Si Si O O Si O O Si O O O O O O Si O O Si Si Si Si O O O Si O O O O Si O Si O O O O O Si O O O Si O O Si O Si O O Si O O O Si O Si O O O O O Si O Si O Hf O Hf O O O O O O O O O Hf Hf Hf Hf O O O O O O O Hf Hf Hf O O O O O Hf Hf O O O O Hf O Hf O O O Hf O Hf Hf O Hf O O Hf O O O O Hf Hf Hf O Hf O O O O O Hf O Hf O O O Sn O Sn Sn O O O O Sn O O O Nb Sn O O Nb O O O O Sn O O O", "tags": "1101001110111000010010110100001001100010000000110111110001011111001110111111111111212121212221121122212222212222121221221212122121211121211112221111111111111111111111111", "positions_angstrom": [[8.219, 7.73, 14.336], [6.056, 7.748, 9.918], [6.332, 1.3, 5.483], [3.269, 5.762, 10.761], [5.314, 8.679, 8.691], [4.929, 1.329, 6.337], [5.037, 2.114, 11.529], [8.555, 3.901, 10.792], [-0.0, 10.491, 12.249], [9.841, 3.925, 7.211], [3.849, 6.014, 13.282], [4.934, 3.222, 15.2], [9.495, 5.214, 10.928], [1.359, 10.039, 5.73], [8.41, 9.022, 7.678], [3.289, 8.158, 5.91], [5.456, 6.79, 6.707], [0.934, 6.542, 11.927], [3.045, 9.826, 7.923], [9.927, 9.384, 7.249], [5.38, 6.887, 11.097], [8.284, 3.799, 7.672], [2.741, 2.21, 10.363], [10.266, 0.848, 13.686], [10.483, 0.13, 6.375], [0.422, 7.588, 13.042], [7.74, 1.018, 6.258], [6.879, 6.454, 7.401], [4.402, 2.863, 6.417], [0.426, 1.409, 7.245], [0.737, 0.991, 11.236], [3.821, 6.833, 6.69], [3.861, 0.31, 5.647], [7.218, 1.484, 12.958], [1.646, 0.381, 16.473], [8.003, 7.577, 7.073], [0.567, 2.962, 7.637], [3.082, 6.84, 8.168], [1.168, 2.477, 10.673], [7.867, 2.301, 7.244], [8.279, 9.181, 9.27], [9.19, 0.723, 5.504], [6.716, 6.516, 9.02], [3.444, 5.372, 6.063], [4.472, 10.071, 8.696], [1.948, 3.514, 7.062], [6.078, 3.852, 14.232], [4.204, 10.498, 10.221], [2.856, 9.693, 6.293], [9.312, 7.591, 13.138], [7.096, 3.603, 11.472], [2.913, 5.611, 9.215], [6.714, 8.837, 10.969], [6.616, 2.042, 11.532], [8.104, 3.951, 9.264], [0.556, 2.949, 9.255], [3.469, 4.04, 7.013], [0.817, 9.157, 12.695], [7.447, 10.14, 7.04], [3.78, 6.204, 16.171], [3.982, 6.705, 11.855], [3.107, 0.669, 12.517], [0.624, 5.273, 10.953], [9.01, 4.326, 13.872], [3.98, 4.497, 8.518], [5.157, 0.792, 7.871], [1.281, 5.454, 9.449], [7.175, 0.943, 10.439], [3.744, 1.243, 11.15], [7.414, 4.981, 6.976], [7.821, 9.949, 10.612], [9.065, 10.062, 11.645], [7.01, 6.794, 19.996], [2.056, 2.615, 20.625], [6.976, 1.095, 20.212], [3.266, 4.043, 18.496], [8.322, 10.16, 19.929], [5.356, 2.544, 20.542], [0.703, 1.302, 18.857], [7.086, 8.034, 18.482], [5.558, 7.858, 20.785], [8.946, 0.52, 17.491], [1.926, 9.302, 24.316], [8.865, 2.041, 20.681], [1.924, 2.618, 22.791], [1.339, 3.403, 18.959], [5.424, 7.867, 22.796], [8.727, 9.026, 18.231], [3.675, 6.463, 22.31], [-0.228, 9.06, 16.583], [8.926, 9.298, 24.321], [7.174, 8.985, 22.504], [1.924, 1.242, 24.263], [8.893, 7.404, 20.641], [3.555, 9.67, 15.2], [3.677, -0.048, 23.888], [2.704, 5.478, 14.798], [2.873, 6.0, 17.917], [1.925, 6.492, 24.266], [0.175, 8.985, 22.5], [0.178, 6.464, 22.309], [7.993, 4.19, 16.59], [0.174, 3.735, 22.498], [5.425, 2.618, 22.791], [7.176, -0.049, 23.889], [1.922, 4.05, 24.317], [7.173, 6.465, 22.31], [2.03, 7.816, 20.675], [3.674, 1.214, 22.307], [7.175, 5.202, 23.889], [0.177, 1.213, 22.305], [8.925, 2.618, 22.79], [1.597, 7.677, 17.887], [5.426, 4.046, 24.32], [5.214, -0.076, 20.188], [3.674, 5.202, 23.891], [7.176, 1.214, 22.306], [1.553, 9.789, 18.099], [0.176, 5.201, 23.888], [8.925, 6.488, 24.263], [-0.309, 0.581, 20.366], [3.675, 3.736, 22.502], [9.8, 3.595, 18.639], [8.925, 7.868, 22.795], [2.44, 10.254, 19.994], [3.678, 8.988, 22.499], [8.925, 1.238, 24.259], [6.397, 5.064, 19.294], [1.926, 7.868, 22.793], [3.691, 1.286, 20.151], [0.176, -0.048, 23.887], [5.338, 3.765, 16.668], [3.869, 8.589, 19.999], [0.016, 9.22, 19.387], [5.424, 9.296, 24.325], [4.138, 6.988, 18.934], [8.926, 4.048, 24.318], [7.057, 2.228, 18.494], [5.404, 3.556, 18.583], [8.231, 1.514, 15.252], [0.296, 7.077, 19.934], [5.426, 1.236, 24.258], [7.176, 3.736, 22.501], [5.422, 6.487, 24.266], [3.856, 9.545, 13.277], [8.853, 6.753, 15.544], [0.145, 6.994, 16.445], [7.483, 5.08, 14.883], [6.903, 6.807, 14.082], [4.1, 1.551, 18.138], [9.366, 2.662, 11.508], [3.61, 9.42, 17.97], [6.723, 0.276, 14.689], [1.114, 7.122, 14.464], [3.413, 3.638, 14.848], [8.109, 9.27, 14.791], [8.79, 2.736, 17.394], [10.203, 0.507, 15.834], [1.193, 5.367, 19.364], [5.054, 1.572, 15.204], [4.27, 0.139, 16.662], [9.612, 7.06, 18.192], [1.169, 3.854, 11.592], [10.297, 2.482, 16.228], [5.769, 9.731, 13.356], [8.921, 2.441, 13.5], [6.02, 10.172, 16.576], [1.285, 5.348, 16.442], [3.302, 8.182, 12.027]]}, "run_times": ["melt and quench of 2 cells with the learned potential PET-MAD, 64 runs (169 atoms): 3,264 to 5,570 s each on 4 vCPUs (AMD EPYC, Intel Xeon).", "r²SCAN relaxation, 126 runs (169 atoms): 157 to 1,310 s each on 16 vCPUs (AMD EPYC, Intel Xeon).", "HSE06 single point, 3 runs (169 atoms): 434 to 859 s each on 16 vCPUs (AMD EPYC, Intel Xeon)."]}